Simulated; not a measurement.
{"formula": "LaRu4P12", "space_group": "Im-3", "property": "the elastic constants, and the bulk, shear and Young's moduli", "method": {"name": "small strains, starting from the crystal as relaxed in r²SCAN", "program": "our DFT code", "run_in": "r²SCAN", "as_run": ["Our DFT code strained the relaxed crystal, in r²SCAN."], "in_general": "The cell is strained slightly along each independent direction, its atoms are relaxed, and the elastic constants are read from the stresses, in the ground state's own method and magnetic order. The moduli are Hill's means for a dense polycrystal at 0 K. They say how a perfect crystal gives at first, and nothing of when it yields or breaks. Our DFT code, VASP or ABINIT gives the forces and stresses, and our own scripts fit the constants to them. Outside our DFT code they also relax the atoms, and they correct VASP's stress for its cutoff."}, "notes": ["Our DFT code strained the relaxed crystal, in r²SCAN."], "structure": {"cell": {"a": 8.085}, "sites": [["La", "2a", 0, 0, 0], ["Ru", "8c", 0.25, 0.25, 0.25], ["P", "24g", 0, 0.1439, 0.3583]], "relaxed_in": "r²SCAN", "starting_structure": "a calculated one from the Materials Project"}, "values": {"bulk_modulus_in_GPa": 173, "shear_modulus_in_GPa": 110, "Young's_modulus_in_GPa": 273}, "notes_on_the_results": {"notes": ["Elastic constants in GPa (atoms relaxed under strains of about 2%): C₁₁ = 316, C₁₂ = 102, C₄₄ = 113.", "A polycrystal, by Hill's mean: bulk modulus 173 GPa, shear modulus 110 GPa, Young's modulus 273 GPa, Poisson's ratio 0.24."]}, "run_times": {"this_calculation": ["Our DFT code, r²SCAN relaxation in a fixed cell for the elastic constants, 2 runs (17 atoms, 10×10×10 k-mesh, 5 steps): 1.9 to 2.0 min each on 16 vCPUs (AMD EPYC)."]}}